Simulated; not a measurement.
{"step": "SiH2I* → SiH2* + I*", "face": "Mo₃Si(110)", "about": "Part of a network of reactions for the thermal atomic layer deposition of Mo3Si on itself. The slab was cut from the crystal at rev-vdW-DF2's lattice (a = 4.891 Å), and is 6.7 Å thick, with its lowest 44% of atoms held and Si outermost. In rev-vdW-DF2 it had the lowest surface energy of 15 endings of 5 low-index faces that aren't polar, each in its smallest cell, at chemical potentials midway between those of the film's equilibria with its two neighbouring solids. In rev-vdW-DF2's tests of this slab with Cl, CO and an adatom, a finer k-mesh than the energies' moved an energy of adsorption by up to 0.008 eV (0.5%), a wider cell (where the site was the same) by 0.005 eV (0.3%), and more held layers by 0.05 eV (3.1%), where the percentages are of those energies' mean size.", "method": "Plane-wave PAW DFT in our DFT code. rev-vdW-DF2 made the structures and vibrations, from starts that learned potentials proposed, and r²SCAN+rVV10, optB88-vdW and RPBE are single points on those structures. optB88-vdW is close kin to rev-vdW-DF2, so their agreement shows little, and RPBE has no dispersion, so it binds large fragments too weakly. A star marks what is adsorbed. Each fragment is alone in its cell on a clean face, where a film that grows is crowded and rough. Energies are electronic, with no zero-point energy unless they say so. The slab is Mo48Si24, with its lowest 32 atoms held, in a cell of 1.35 nm² by 22.5 Å, with a dipole correction. Its k-mesh is 2×2 shifted for structures and 3×3 shifted for energies, which are extrapolated from a Gaussian smearing of 0.2 eV. Each energy had a search for lower electronic states. rev-vdW-DF2's also tested for a magnet, and the other methods have spin only where it found one. Wavenumbers are with the slab held still, so by the reduced mass the stretch of a bond to one of its atoms is too low, by up to about half where that atom is much the lighter. Reactants and products are each at their lowest found, and apart, from runs that aren't among those timed here. Atoms count as bonded within 1.22 times the sum of their covalent radii plus 0.1 Å, and hollows of different stacking aren't told apart.", "search": "The learned potential PET-MAD began 18 scans and 40 guesses with the bonds half made, and refined the lowest, which it also tried at 24 other places. Another learned potential climbed from 32 copies of the lowest tops. DFT tried 2 of the lowest paths, and a lower one may exist. Moves between sites and conformers are taken to be faster than the step. One calculator jumped between all these structures, which is the likely cause of any warning on its trajectory's energy.", "known_errors": ["Against 15 barriers of small molecules on Ru, Rh, Ir and NiAl, derived from measurements (three are those of functionals that match molecular beams, one of them RPBE), the mean absolute error was 0.41 eV (46% of the mean size) in rev-vdW-DF2, 0.50 (55%) in r²SCAN+rVV10, 0.35 (39%) in optB88-vdW and 0.16 (18%) in RPBE. On average rev-vdW-DF2 put the 7 from the gas 0.56 eV (77%) too low, the 5 splittings on the surface 0.29 eV (31%) too low and the 3 recombinations 0.28 eV (22%) too high. In rev-vdW-DF2, 29 differences between them of over 0.2 eV (0.87 on average) were 58% off, and 86% had the right sign. So rev-vdW-DF2 missed our pass mark (0.2 eV and 25%, with differences under 50% off and 85% right in sign). RPBE met it. Trends between faces are barely tested. No measured case had a halogen, a precursor or a large ligand, or was on Mo or a silicide.", "A random 162 steps were searched again on PET-MAD alone, about three times as hard and from another seed. In rev-vdW-DF2 its top was over 0.1 eV lower (about 14% of a typical barrier) in 24, and that much higher in 11. Only 10 of the lower ones were converged saddles that lead to the products, and those were at most 0.5 eV lower.", "As a test of the program alone, VASP made r²SCAN+rVV10 single points on the same structures for 1099 steps of smaller fragments without spin. Its barriers differed from our DFT code's by a mean 0.004 eV (0.6% of their mean size), and by at most 0.03."], "outcome": "The top is a saddle that was converged on DFT's forces, with a negative curvature along its mode. DFT relaxations from its two sides gave the structures before and after it. Those could stop at 0.05 eV/Å, so either may be a shelf and no true minimum.", "reaction_energy_eV": {"rev-vdW-DF2": -0.42, "r²SCAN+rVV10": -0.52, "optB88-vdW": -0.33, "RPBE": -0.38, "range": "0.19 eV, 46% of their mean size (0.19 eV without RPBE)", "signs": "agree"}, "in_rev-vdW-DF2": {"apart": {"SiH2I*": "Si to 1 Mo; I to 1 Mo", "I*": "I to 1 Mo and 1 Si", "SiH2*": "Si to 2 Mo and 2 Si; H to 1 Mo"}, "along_the_path": {"before": {"eV_against_the_top_on_the_structures_mesh": -0.21, "parting_Si1–I4_Å": 2.68, "bonded": "Si to 1 Mo; I to 1 Mo"}, "top": {"eV_against_the_top_on_the_structures_mesh": 0.0, "parting_Si1–I4_Å": 3.28, "bonded": "Si to 1 Mo and 1 Si; I to 1 Mo and 1 Si"}, "after": {"eV_against_the_top_on_the_structures_mesh": -0.1, "parting_Si1–I4_Å": 3.98, "bonded": "Si to 1 Mo and 1 Si; I to 1 Mo and 1 Si"}}, "at_the_top": {"bonds_to_the_slab_Å": {"Si1–Mo(s)": [2.46], "Si1–Si(s)": [2.69], "I4–Mo(s)": [2.91], "I4–Si(s)": [3.03]}, "own_bonds_Å": {"Si1–H2": 1.51, "Si1–H3": 1.5}, "bader_charge_e": -0.31, "bader_charges_e": {"Si1": 1.36, "H2": -0.64, "H3": -0.65, "I4": -0.38}, "work_function_eV": {"clean": 4.7, "with_it": 4.94}, "d_band_centre_of_the_bonded_atoms_when_clean_eV": -0.28, "largest_move_of_a_slab_atom_Å": 0.13, "wavenumbers_cm-1": "91i 29 53 88 103 305 376 475 577 934 2053 2118", "structure_Å": "Si1 0.00 0.00 1.84; H2 0.89 0.68 2.85; H3 -1.26 -0.33 2.58; I4 0.71 -3.16 2.35; Mo(s) 0.53 -0.24 -0.55; Si(s) -1.07 1.72 0.07; Mo(s) 1.35 -3.30 -0.49; Si(s) -1.02 -2.39 -0.02"}}, "run_times": ["a search for a fragment's poses with the learned potential PET-MAD (76 atoms): 168 s on 16 vCPUs (AMD EPYC).", "a search for a step's saddles with the learned potential PET-MAD (76 atoms): 788 s on 16 vCPUs (AMD EPYC).", "rev-vdW-DF2 search for a saddle and its ends in our DFT code, with the learned potential PET-MAD choosing the steps (76 atoms): 1,763 s on 16 vCPUs (AMD EPYC).", "rev-vdW-DF2 relaxation of a slab in our DFT code (72 atoms): 31 s on 16 vCPUs (AMD EPYC).", "rev-vdW-DF2 single point on a slab in our DFT code, with a search for lower electronic states, 3 runs (72 to 76 atoms): 19 to 543 s each on 16 vCPUs (AMD EPYC, Intel Xeon).", "r²SCAN+rVV10 single point on a slab in our DFT code, with a search for lower electronic states, 2 runs (72 to 76 atoms): 95 to 190 s each on 16 vCPUs (AMD EPYC).", "optB88-vdW single point on a slab in our DFT code, with a search for lower electronic states, 2 runs (72 to 76 atoms): 30 to 70 s each on 16 vCPUs (AMD EPYC).", "RPBE single point on a slab in our DFT code, with a search for lower electronic states, 2 runs (72 to 76 atoms): 39 to 57 s each on 16 vCPUs (AMD EPYC).", "searches for saddles and their ends with a learned potential, and not DFT (76 atoms): 15 s on one shared H100.", "rev-vdW-DF2 force constants of an adsorbate by finite differences in our DFT code (76 atoms): 450 s on 16 vCPUs (AMD EPYC)."]}